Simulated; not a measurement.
{"film": "amorphous In–Ga oxide (In:Ga = 3:1)", "defect": "an added O₂ molecule", "series": "O₂ molecules in amorphous In–Ga oxide (In:Ga = 3:1), from site to site", "method": "Plane-wave PAW DFT in our DFT code, at the one k-point (¼, ¼, ¼) and at the film's own fixed lattice. r²SCAN found the structures, with the middle of a smooth cutoff at 330 eV in the searches and then at 540 eV. HSE06, DD-PBE0 and HISS are single points at those structures, at 510 eV. DD-PBE0 has 1/ε∞ = 0.255 of exact exchange, by the film's calculated ε∞, and HISS is a double range-separated hybrid. An even number of electrons was relaxed without spin, and then tested for a lower magnetic state in r²SCAN, but not in the hybrids. \"HSE06, relaxed\" is no single point, but has each structure converged again in HSE06. At each charge DFT relaxed starting structures about the site. Where a first round of those gave a form of the wanted sort, with an even number of electrons, a learned potential proposed more. The lowest form of that sort was taken, which needn't be the lowest in the cell. Where hops were searched, it then settled, step by step, into any lower minimum that it reaches with its charge kept, either over less than 0.2 eV or, if that minimum is no hop away, by a way no higher than its lowest hop. The film wasn't annealed about it. The two added O stay bonded: as a molecule at 0, a superoxide at −1 and a peroxide at −2. Unlike other even forms, the molecule was relaxed with spin, as a triplet, and has to keep at least 1.4 of its spin of 2 on its own atoms. Two separate added O may lie lower, and so may the charge −4, as two oxide ions. The first starts lay within about 3.5 Å of the chosen O, and were followed wherever they relaxed to. No dispersion correction was added, which would lower a molecule's energy in the film. Its turning and rattling are treated as harmonic vibrations, which is crude in a wide void. A formation energy has the Fermi level at the same method's conduction edge, counts O from ½O₂ at rest, and has Kumagai and Oba's correction for a charge's images. A level (q/q′) is the Fermi level at which those charges' lowest forms tie. Unless they say otherwise, levels are counted from the same method's conduction edge in the perfect cell, with its atoms at rest, so a positive one is in the band. The valence edge is that cell's highest filled level, and a level under it means that the holes would rather be in the band. Two charges' forms may lie at different places, and what is calculated from both then includes the energy of that move. The edges are from a 2×2×2 mesh through Γ. Electrons that spread over more than a quarter of the atoms are the band's, and give no value. Atoms' charges and spins, lengths and harmonic wavenumbers are r²SCAN's, the last with all but the defect's own atoms held. A free energy adds the ideal gases, those atoms' modes and an O₂'s spin states, less the chosen O's three modes for each O of the film that those atoms include or replace, and no other change in the film's vibrations or edges. To see whether the glass itself had relaxed, each of r²SCAN's forms was undone and relaxed, which can miss a gain. A form one hop away wasn't, and may include one. It's the end of a hop that was recorded, and others may end lower. In, Ga and Zn count as bonded to O, F or N within 2.65, 2.35 and 2.5 Å, and to Cl within 0.35 more. Two anions are bonded within 2.1 Å, or 2.3 with Cl. A metal's count of O leaves out an added O₂. Its bond to O is broken or made if it passes that length by 0.15 Å on both sides. Coordinates are in Å from the middle of the defect's anions, or from the O that has most of a lone hole, as are a form's distances to the chosen site and to other forms. The film's change leaves out any atom that is added or taken out, with its bonds.", "film's_making": "The film is modelled by 8 cubic, periodic and stoichiometric cells of 180 atoms, with no surface and no hydrogen of their own. A learned potential cooled each from a melt, at 10 K/ps from 1,900 to 700 K, at no pressure. r²SCAN relaxed the cells to zero pressure, though a cube keeps a shear stress of about 1 GPa, and aged them: it put a vacancy (neutral, and +2) or a proton at each O, or a hydride beside each metal atom, relaxed, undid that and relaxed again, and kept any form that was over 0.04 eV lower with no O–O or metal–metal bond. A wider search can still find lower ones. A sputtered or ALD film isn't made so, and its structure may differ.", "known_errors": "At 30 sites of ten such defects in three compositions, r²SCAN's search was repeated with up to twice the starts and other random shakes. Of their 55 forms, 51 kept their energy within 0.05 eV. The other four differed by 0.3 to 0.5 eV (20 to 35% of r²SCAN's mean gap), two each way, so a search can miss a lower form. In cells four times as large, relaxed again in r²SCAN at the lower cutoff and with no new search, 55 formation energies moved by 0.13 eV, and 39 levels by 0.12 (root mean squares; both about 9% of that gap). Those of charged added O, of two holes and of two trapped electrons moved by up to 0.5. At the same structures, 16 r²SCAN levels differed in VASP by 0.04 eV, and 47 formation energies by 0.08 (root mean squares; 3 and 6% of that gap). From each method's conduction edge, 27 two-electron levels of added O, and of N, F or Cl in an O's place, lay on average 0.60 eV higher in r²SCAN than in the RPA with G₀W₀'s edge, and 0.42 higher in HSE06 (20 and 14% of G₀W₀'s gap). DD-PBE0's and HISS's differed from the RPA's by 2 and 4% of it (root mean squares).", "lab_check": "No energy or level of this defect in an amorphous film was compared with a measurement, so those and their trends with composition are unchecked. We found no sound measured energy of a peroxide of In, Ga or Zn. In crystals, the enthalpies of making Li₂O₂, SrO₂ and BaO₂ from their metals' oxides and O₂ were compared with measured ones, at 298 K and with r²SCAN's harmonic modes. HSE06's were too high by 0.29 eV for each added O (a root mean square; 49% of their size), which misses our bar of 0.2 eV, DD-PBE0's by 49%, HISS's by 41% and r²SCAN's by 27%. HSE06's changes between metals were off by 17% of the measured changes, within our bar of 50%. HSE06's gap of amorphous InGaZnO₄ is 21% under measured ones, and DD-PBE0's and HISS's are 8 to 9% over.", "cell": {"atoms": "In54 Ga18 O108", "side_Å": 13.26, "film's_density_g/cm³": 6.51}, "site": "cell 7, site 178, an O that was chosen beside its cell's widest void", "cell's_gap_eV": {"r²SCAN": 1.27, "HSE06": 2.28, "DD-PBE0": 3.02, "HISS": 3.25, "HSE06, relaxed": 2.34}, "calculated_static_permittivity_in_the_correction": 15.0, "charges": [{"charge": "0", "starting_structures": "28", "it_is": "a triplet O₂ molecule", "bonds": ["O–O at 1.212 Å"], "its_anions": [{"atom": "O", "its_metals_(and_how_many_O_each_has)": "none", "Bader_charge_e": -0.07, "spin": 0.9}, {"atom": "O", "its_metals_(and_how_many_O_each_has)": "none", "Bader_charge_e": -0.09, "spin": 0.89}], "from_the_chosen_site_Å": 2.22, "film's_change": {"furthest_move": "O by 0.35 Å"}, "atoms_within_3.5_Å_xyz": "O 0.21 -0.57 0.03; O -0.21 0.57 -0.03; O -0.68 -0.66 -2.30; O -1.06 -0.43 2.26; In 0.80 0.38 2.64; O 2.12 0.92 -1.56; O 2.37 -0.37 1.54; In 1.54 -1.01 -2.22; In -2.49 0.82 1.45; O 1.24 2.34 1.50; O -2.97 -0.16 -0.64; In 2.78 1.28 0.32; O -0.62 2.32 -2.00; O 1.02 -2.90 -0.76; O -1.48 2.67 1.25; In -2.13 -2.01 -1.60; O -1.86 -2.76 0.41; In -2.26 1.11 -2.25", "its_own_atoms'_wavenumbers_cm⁻¹": [1521, 266, 206, 170, 159, 107], "formation_energy_eV": {"r²SCAN": 1.19, "HSE06": 1.63, "DD-PBE0": 1.61, "HISS": 1.51, "HSE06, relaxed": 1.62}, "to_add_for_a_free_energy_eV": {"against": "0.2 bar of O₂", "100 °C": 0.65, "250 °C": 0.9}}, {"charge": "−1", "starting_structures": "14, of which 3 shared their charge with a band, or had another spin on the molecule", "it_is": "a superoxide ion", "bonds": ["O–O at 1.330 Å"], "its_anions": [{"atom": "O", "its_metals_(and_how_many_O_each_has)": "In at 2.31 Å (6 O)", "Bader_charge_e": -0.35, "spin": 0.52}, {"atom": "O", "its_metals_(and_how_many_O_each_has)": "In at 2.32 Å (4 O), In at 2.50 Å (5 O)", "Bader_charge_e": -0.45, "spin": 0.38}], "from_the_chosen_site_Å": 2.29, "film's_change": {"furthest_move": "O by 0.55 Å", "move_over_0.5_Å": "1 O", "bonds_broken": "1 In–O"}, "atoms_within_3.5_Å_xyz": "O 0.11 -0.63 -0.18; O -0.11 0.63 0.18; In 0.22 0.16 2.43; O 2.04 -0.12 1.56; In 1.06 -0.85 -2.27; In 2.27 1.40 0.15; O -1.66 -0.52 2.09; O -1.17 -0.54 -2.42; O 1.88 1.09 -1.82; O 0.54 -2.94 -0.91; O 0.91 2.86 1.11; In -2.90 0.83 1.19; O -1.02 2.40 -2.16; O -1.86 2.67 1.07", "its_own_atoms'_wavenumbers_cm⁻¹": [1142, 434, 297, 239, 233, 192], "highest_filled_Kohn–Sham_level,_where_it's_over_the_valence_edge_and_lies_at_the_defect,_from_the_conduction_edge_eV": {"r²SCAN": -0.53, "HSE06": -1.65, "DD-PBE0": -2.4, "HISS": -2.73, "HSE06, relaxed": -1.58}, "formation_energy_eV": {"r²SCAN": 0.99, "HSE06": 1.23, "DD-PBE0": 0.88, "HISS": 0.57, "HSE06, relaxed": 1.17}, "of_which_the_images'_correction_in_r²SCAN_eV": 0.07, "to_add_for_a_free_energy_eV": {"against": "0.2 bar of O₂", "100 °C": 0.72}}, {"charge": "−2", "starting_structures": "40", "it_is": "a peroxide ion", "bonds": ["O–O at 1.507 Å"], "its_anions": [{"atom": "O", "its_metals_(and_how_many_O_each_has)": "In at 2.24 Å (6 O), In at 2.37 Å (5 O), In at 2.39 Å (4 O)", "Bader_charge_e": -0.73}, {"atom": "O", "its_metals_(and_how_many_O_each_has)": "In at 2.21 Å (4 O), In at 2.24 Å (5 O)", "Bader_charge_e": -0.73}], "from_the_chosen_site_Å": 2.69, "film's_change": {"furthest_move": "O by 1.15 Å", "move_over_0.5_Å": "1 O", "bonds_broken": "1 In–O"}, "atoms_within_3.5_Å_xyz": "O -0.12 0.57 -0.48; O 0.12 -0.57 0.48; In -0.54 1.05 1.83; O -0.45 -1.82 -1.65; O 1.46 1.48 1.51; In -1.35 -2.24 0.19; In 0.12 0.25 -2.68; In 1.33 2.43 -0.35; O -2.46 0.64 1.38; Ga 2.60 0.04 1.44; In 1.57 -2.33 -1.01; O 2.97 -1.10 0.02; O 0.87 2.24 -2.33; O 2.03 -0.72 -2.67", "its_own_atoms'_wavenumbers_cm⁻¹": [831, 502, 401, 306, 268, 203], "highest_filled_Kohn–Sham_level,_where_it's_over_the_valence_edge_and_lies_at_the_defect,_from_the_conduction_edge_eV": {"r²SCAN": -0.54, "HSE06": -1.59, "DD-PBE0": -2.33, "HISS": -2.6, "HSE06, relaxed": -1.49}, "formation_energy_eV": {"r²SCAN": 0.87, "HSE06": 1.04, "DD-PBE0": 0.37, "HISS": -0.03, "HSE06, relaxed": 0.95}, "of_which_the_images'_correction_in_r²SCAN_eV": 0.3, "to_add_for_a_free_energy_eV": {"against": "0.2 bar of O₂", "100 °C": 0.75}}], "between_the_charges'_forms_in_r²SCAN_Å": {"0 and −1": 0.5, "0 and −2": 2.0, "−1 and −2": 1.6}, "levels_from_the_conduction_edge_eV": {"(0/−2)": {"r²SCAN": -0.16, "HSE06": -0.3, "DD-PBE0": -0.62, "HISS": -0.77, "HSE06, relaxed": -0.33}, "(0/−1)": {"r²SCAN": -0.2, "HSE06": -0.41, "DD-PBE0": -0.74, "HISS": -0.93, "HSE06, relaxed": -0.45}, "(−1/−2)": {"r²SCAN": -0.12, "HSE06": -0.18, "DD-PBE0": -0.5, "HISS": -0.6, "HSE06, relaxed": -0.22}}, "correlation_energy_U,_the_second_electron's_level_less_the_first's_eV": {"r²SCAN": 0.08, "HSE06": 0.23, "DD-PBE0": 0.23, "HISS": 0.34, "HSE06, relaxed": 0.22}, "stablest_of_these_charges_at_the_conduction_edge,_before_any_hop": {"r²SCAN": "−2", "HSE06": "−2", "DD-PBE0": "−2", "HISS": "−2", "HSE06, relaxed": "−2"}, "those_methods_agree_on_it": true, "note_on_the_runs": "A run of rough relaxations has up to four, with the time of all and the steps of the longest.", "run_times": ["rough r²SCAN relaxations of a search, in our DFT code, 7 runs (182 atoms): 532 to 2,954 s each on 8 vCPUs (AMD EPYC, Intel Xeon).", "rough r²SCAN relaxations of a search, in our DFT code, 27 runs (180 to 182 atoms): 85 to 1,983 s each on 4 vCPUs (AMD EPYC, Intel Xeon).", "relaxations with a learned potential, and not DFT, 2 runs (182 atoms): 7 to 9 s each on one shared H100.", "r²SCAN relaxation and single point, in our DFT code (182 atoms): 628 s on 16 vCPUs (AMD EPYC).", "single points in HSE06, DD-PBE0, HISS, with the search for lower states, in our DFT code, 2 runs (182 atoms): 44 to 276 s each on one H100.", "HSE06 relaxation and single point, in our DFT code, 2 runs (182 atoms): 22 to 101 s each on one H100.", "r²SCAN force constants by finite differences, in our DFT code, 4 runs (180 to 182 atoms): 407 to 1,248 s each on 8 vCPUs (AMD EPYC).", "r²SCAN relaxation and single point, in our DFT code, 2 runs (182 atoms): 234 to 850 s each on 8 vCPUs (Intel Xeon).", "single points in HSE06, DD-PBE0, HISS, with the search for lower states, in our DFT code (182 atoms): 16,433 s on 16 vCPUs (Intel Xeon).", "HSE06 relaxation and single point, in our DFT code (182 atoms): 3,299 s on 16 vCPUs (AMD EPYC).", "the molecule O₂ in each method, in our DFT code (2 atoms): 43 s on one H200.", "rough r²SCAN relaxations of a search, in our DFT code (180 atoms): 9 s on one H200.", "r²SCAN relaxation and single point, in our DFT code (180 atoms): 24 s on one H200.", "single points in HSE06, DD-PBE0, HISS, with the search for lower states, in our DFT code (180 atoms): 54 s on one H200.", "HSE06 relaxation and single point, in our DFT code (180 atoms): 24 s on one H200.", "single points in r²SCAN, HSE06, DD-PBE0, HISS, with the search for lower states, in our DFT code (180 atoms): 154 s on one H200.", "single points in HSE06, with the search for lower states, in our DFT code (180 atoms): 47 s on one H200."]}